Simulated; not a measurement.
{"formula": "LaOF", "space_group": "R-3m", "property": "point defect", "of": {"defect": "F on O's site"}, "method": {"name": "r²SCAN supercell at one k-point, searched from several starting structures in PBEsol, relaxed in VASP, given its energies by single points in our DFT code, corrected for its size, and set against HSE06's band edges", "program": "VASP 6.6.1 for the supercells' structures, with our DFT code for their energies, our DFT code for the band edges and the permittivity, and pydefect 0.10.1 for the correction", "known_error": "This sort of defect wasn't checked systematically, but donors' levels deeper than 0.1 eV were 0.4 eV from measured ones on average, and anion vacancies' 0.6 eV; formation energies were 0.5 eV off for Schottky and Frenkel pairs, nearly all in halides, and a like calculation of neutral oxygen vacancies was 0.8 eV off. All those tests but the oxygen vacancies' had VASP's energies for the supercells, and not our DFT code's. The cells weren't relaxed again in our DFT code, which would usually change the energies only slightly."}, "notes": ["Charges from +1 to −1 were calculated, in a supercell of 66 atoms whose images lie 10.7 Å apart. There, at one mean-value k-point, away from Γ, VASP relaxed ten defect structures with PBEsol, and then, with r²SCAN, the best at each charge that the defect held. A relaxation stops, often at its first step in the second functional, once it is predicted to gain under 4 meV more in the first or 8 meV in the second, and that gain is counted. One that runs out of steps may have up to 50 meV left. The size correction (after Kumagai and Oba) uses a static permittivity of 12.7 to 14.7 by axis.", "The remaining notes are on the crystal's structure and ground state.", "The gap in r²SCAN is typically 20 to 30% too narrow, by our tests."], "caution": "Some of these results are doubtful; see the notes after them.", "structure": {"cell": {"a": 4.049, "c": 20.224}, "sites": [["La", "6c", 0, 0, 0.2419], ["O", "6c", 0, 0, 0.1228], ["F", "6c", 0, 0, 0.3706]], "relaxed_in": "r²SCAN", "starting_structure": "a calculated one from the Materials Project"}, "values": {"host_band_gap_eV": 5.85, "stable_charges": null, "transition_levels": [{"charges": "+1/0", "above_valence_band_eV": null, "below_conduction_band_eV": null}], "formation_energy_with_fermi_level_at_valence_band_top_eV": {"+1": -4.59, "0": null}, "formation_energy_with_fermi_level_in_mid_gap_eV": -1.66, "growth_for_these_energies": {"favours_the_defect": "most", "chemical_potentials_from_elements_at_0_K_eV": {"F": -6.01, "O": -6.46}, "in_equilibrium_with": ["elemental La", "solid LaF₃ from the Materials Project"]}, "opposite_growth": {"chemical_potentials_from_elements_at_0_K_eV": {"F": -3.82, "O": -1.1}, "in_equilibrium_with": ["O₂ gas at 1000 K and 1 bar", "solid La₂O₃ from the Materials Project"], "adds_to_formation_energy_eV": 3.17}}, "ground_state": {"method": "r²SCAN", "program": "our DFT code", "energy_above_hull_meV_per_atom": 0, "magnetic_order": "none"}, "notes_on_the_results": {"notes": ["Aligned by the mean electrostatic potential, HSE06's valence-band top lies 0.66 eV below r²SCAN's, and its conduction-band bottom 0.50 eV above r²SCAN's, whose gap is 4.69 eV with the supercell's settings. Unless it is said below, a deep level stays put while those edges move, so its depth changes by that edge's shift.", "The formation energies and levels are from single points in our DFT code with r²SCAN, at the same k-point, on the structures that VASP relaxed: the perfect cell's and the defect's at charges of +1, 0 and −1. The elements' energies are our DFT code's too, as the chemical potentials are. The structures, the spins, the orbitals that decide which states count and the trapped electron's binding are VASP's. So are r²SCAN's own gap and band edges above.", "The level (+1/0) isn't settled: at a charge of 0, the search for a trapped electron found only one that has at most a quarter of its orbital on any one atom, and whose depth this method can't give. Such a carrier can still be a small polaron that one atom shares with its neighbours. By r²SCAN or r²SCAN+rVV10, with the self-interaction taken out, most that we examined had over two thirds of their orbital on seven atoms. Whatever that state's energy, the charges +1 and −1 cross 5.14 eV above the valence-band top and 0.71 eV below the conduction-band bottom, so the donor level is at least that deep.", "At a charge of +1, it has 4 La at 2.53 to 2.57 Å, 3 F at 2.80 Å and 3 O at 2.89 Å, where O had 4 La at 2.42 Å, 3 F at 2.91 Å and 3 O at 2.93 Å. At a charge of −1, it has 4 La at 2.44 to 2.55 Å, 3 F at 2.72 to 2.94 Å and 2 O at 2.82 to 3.08 Å, where O had 4 La at 2.42 Å, 3 F at 2.91 Å and 3 O at 2.93 Å (of which 1 O is now 3.14 Å away).", "Much of the conduction-band bottom lies on La, whose 4f levels r²SCAN misplaces, so the defect's levels are less sure than usual.", "These further numbers aren't settled. A state at a charge of 0 isn't counted, since a carrier might trap itself more deeply. If it is counted, then by r²SCAN's own states, at +1, 0 and −1, (+1/0) lies 0.89 eV below the conduction-band bottom, and (0/−1) lies 0.53 eV below the conduction-band bottom. At a charge of 0 the search for a trapped electron found one that is bound by 0.99 eV, but only 17% of it lies on its leading atom. The distortion that traps the electron costs 1.03 eV, so that its light would peak at 3.83 eV.", "Whether a charge more negative than 0 is stable isn't known, since that turns on an energy that this method can't give.", "These numbers aren't settled, and are only for information. The charges that came out stable are +1 and −1. With the Fermi level at the valence-band top, the formation energy came out at 1.14 eV or less at a charge of 0 and 5.69 eV at −1. A bound isn't a run's energy, but that of the next charge with a weakly bound carrier added. Counted from the valence-band top, the runs put the level (+1/−1) at 5.14 eV.", "F₂ and O₂ are taken as no richer than at 1000 K and 1 bar, and all else is at 0 K. With the Fermi level less than 4.59 eV above the valence-band top its energy is below zero, so it would form until it had pushed the Fermi level back.", "Only the nearest neighbours are listed, so longer bonds may be left out. HSE06 often makes so wide a gap too narrow, by a few tenths of an eV or, in the widest, by over 2 eV, so levels may lie further from one edge or both than is given, and one just inside the true gap may be missed. The edges' error also passes into the formation energies of charged states, and of those with a shallow or localised carrier."]}, "run_times": {"this_property": ["Our DFT code, r²SCAN single point (6 atoms, 108 k-points): 5 s on 4 vCPUs (AMD EPYC).", "Our DFT code, HSE06 single point with band energies (6 atoms, 64 k-points, bands at 1 k-point): 16 s on 16 vCPUs (AMD EPYC).", "Our DFT code, r²SCAN single point with band energies (6 atoms, 196 k-points, bands at 4 k-points): 5 s on 4 vCPUs (AMD EPYC).", "Our DFT code, r²SCAN DFPT Γ-point phonons, permittivity and Born charges with their ground state (6 atoms, 108 k-points, further k-points of its own for the field's response): 23 s on 4 vCPUs (AMD EPYC).", "pydefect, finite-size charge corrections, 16 runs: 2 to 3 s each on 4 vCPUs (AMD EPYC), summing to 35 s.", "Our DFT code, r²SCAN single point, 4 runs (66 atoms, 1 k-point): from 10 s to 41 s (charged cell) on 4 vCPUs (Intel Xeon), summing to 1.8 min.", "Its runs, timed or not, include those on the perfect crystal, and any on an element, but not those behind its hull of competing phases."]}}